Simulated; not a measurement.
{"formula": "Sr2Zn2P3", "space_group": "C2/m", "property": "quasiparticle band gap", "method": {"name": "G₀W₀ from r²SCAN, without phonons or spin–orbit coupling, but for the values that name the coupling", "program": "dft", "known_error": "In our tests on 44 semiconductors without heavy atoms, none an oxide, G₀W₀ from r²SCAN missed the measured band gap by 0.15 eV on average, and was more often too wide."}, "notes": ["For the gap with spin–orbit coupling, each band edge is moved as the coupling moves it in r²SCAN.", "The DFT code gives the quasiparticle levels, and our own scripts extrapolate them in plane waves and k-points and interpolate them onto a denser mesh of k-points.", "Coordinates of k are in the reciprocal axes of the conventional cell."], "caution": "Some of these results are doubtful; see the notes after them.", "structure": {"cell": {"a": 15.897, "b": 4.145, "c": 11.625, "beta": 126.42}, "sites": [["Sr", "4i", 0.1097, 0, 0.4526], ["Sr", "4i", 0.2307, 0, 0.8341], ["Zn", "4i", 0.0886, 0, 0.1479], ["Zn", "4i", 0.4618, 0, 0.185], ["P", "4i", 0.1078, 0, 0.9554], ["P", "4i", 0.3525, 0, 0.7106], ["P", "4i", 0.4317, 0, 0.3826]], "relaxed_in": "r²SCAN", "starting_structure": "a calculated one from the Alexandria database"}, "values": {"band_gap_eV": 1.04, "gap_type": "indirect, but nearly direct", "valence_top_at": "zone-boundary point k = (1, 0, 0)", "conduction_bottom_at": "near k = (0.67, 0, −0.07)", "least_direct_gap_eV": 1.08, "least_direct_gap_at": "near k = (0.67, 0, 0)", "numerical_error_eV": 0.06, "quasiparticle_weight_at_valence_top": 0.76, "quasiparticle_weight_at_conduction_bottom": 0.78, "gap_between_the_same_states_in_r²SCAN_eV": 0.49, "gap_between_the_same_states_with_bare_exchange_eV": 5.4, "band_gap_with_spin_orbit_eV": 1.04, "least_direct_gap_with_spin_orbit_eV": 1.08}, "ground_state": {"method": "r²SCAN", "program": "dft", "energy_above_hull_meV_per_atom": 2, "band_gap_eV": 0.48, "magnetic_order": "none"}, "notes_on_the_results": {"notes": ["At their nearest, the two edges' k-points lie 0.19 Å⁻¹ apart.", "Other k-points, in another valley or along a flat band, lie so near an edge in energy that whether the gap is direct is too close to tell. Taken at face value, the valence band is 0.01 eV lower at the zone-boundary point k = (0, 0, 0.5) than at the zone-boundary point k = (1, 0, 0).", "On 48 k-points, with the screening and the empty bands cut off at 100 eV, G₀W₀'s gap is an unconverged 0.95 eV. Extrapolating the mesh, from 24 and 48 points, changes that by +0.01 eV. Extrapolating the basis, by runs with harder PAW files and cutoffs of up to 260 eV on a coarser mesh, and by a remainder that is fitted to higher cutoffs in small cells, changes it by +0.08 eV. An edge lies between the mesh's points, where the correction is interpolated. The numerical error is about ±0.06 eV, mostly from the basis.", "Spin–orbit coupling changes r²SCAN's gap by under 0.02 eV."]}, "run_times": {"this_property": ["G₀W₀@r²SCAN quasiparticle energies with their ground state, 2 runs (14 atoms): 34 s (4 k-points, 1,558 bands, 165 eV screening cutoff) and 39 s (24 k-points, 759 bands, 100 eV screening cutoff) on 16 vCPUs (Intel Xeon).", "G₀W₀@r²SCAN quasiparticle energies with their ground state, 2 runs (14 atoms): 48 s (48 k-points, 759 bands, 100 eV screening cutoff) and 59 s (4 k-points, 3,009 bands, 260 eV screening cutoff) on 60 vCPUs (Intel Xeon).", "G₀W₀@r²SCAN quasiparticle energies with their ground state, 2 runs (14 atoms, 4 k-points): 34 s (759 bands, 100 eV screening cutoff) and 68 s (828 bands, 105 eV screening cutoff) on 4 vCPUs (Intel Xeon).", "r²SCAN single point with band energies, 2 runs (14 atoms, 81 k-points): 21 s (bands at 4 k-points) and 28 s (bands at 16 k-points) on 4 vCPUs (Intel Xeon).", "r²SCAN+SOC single point with band energies (14 atoms, 60 k-points, with a search for the band edges over many further k-points): 30 s on 16 vCPUs (Intel Xeon).", "Together these used 2.4 vCPU-hours."]}}